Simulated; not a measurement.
{"material": "amorphous Al₈₉Hf₁₁ oxide", "family": "amorphous high-κ oxides", "design": {"base": "Al", "second": "Hf", "second_percent": 11, "third": null, "third_percent": 0, "fourth": null, "fourth_percent": 0, "nitrogen": 0}, "nominal_atomic_percent": {"Al": 34.83, "Hf": 4.31, "O": 60.86}, "method": "One cell of this glass, which learned potentials quenched from the melt and DFT then relaxed. One cell's values scatter about the glass's. Springs kept the hot anions from pairing. So fast a quench leaves more disorder than a real glass has, and the composition may really crystallise or unmix. VASP then calculated the cells in r²SCAN+rVV10 at one k-point, without spin. A cell counts as relaxed if no force is over 0.15 eV/Å. A learned potential proposes how the ions follow a strain or a field, and directions in which it slides are pinned. That can leave one cell's modulus a fifth too high. The moduli are Voigt's averages, an upper bound. Neighbours are counted within 1.32 times the cation's usual distance to its three nearest anions, and their means are over the cations. The mean bond length averages each kind of bond's median. The formation energy is from the elements' crystals and molecules, whose runs had their own cutoff and k-meshes, with no correction. The electrons' responses are plain r²SCAN's. The spectrum is of independent electrons on a finer mesh, with the empty bands raised by HSE06's shift. Tauc's line is fitted where α is 30,000 to 200,000 per cm, and no gap is given where it ends well below the cells' lowest transitions. The index is at 633 nm, from ε∞ in a finite field, with that spectrum's dispersion.", "check_against_measurements": {"summary": "Against measurements on dense films and bulk glasses of oxides and oxynitrides, this method's mean error, and its root-mean-square error in a change, were: density 1% low and 5% (45 cases); Young's modulus 18% low and 21% (29 cases); index 1% high and 3% (34 cases); dielectric constant κ 3% low and 37% (76 cases); Tauc gap 13% low and 23% (31 cases, and 1 with no value). Over amorphous materials of all sorts, they were 1% high and 2% for 50 bond lengths, and 1% high and 13% for 53 coordination numbers. No formation energy or thermal conductivity was compared.", "properties": {"density": {"bar": "met", "least_change_taken_as_resolved": "12%"}, "Young's modulus": {"bar": "missed, with an error in a change of 21% (23% among films), against a bar of 11% and 64% for predicting no change", "least_change_taken_as_resolved": "26%"}, "refractive index": {"bar": "missed, with an error in a change of 4.1% among films, against a bar of 3.5% and 19% for predicting no change", "least_change_taken_as_resolved": "7%"}, "dielectric constant κ": {"bar": "missed, with an error in a change of 37% (45% among films), against a bar of 15% and 90% for predicting no change", "least_change_taken_as_resolved": "57%"}, "Tauc gap": {"bar": "missed, with an error in a change of 23%, against a bar of 9% and 39% for predicting no change", "least_change_taken_as_resolved": "26%"}, "mean bond length": {"bar": "missed, with an error in a change of 2.7% among films, against a bar of 2% and 22% for predicting no change", "least_change_taken_as_resolved": "4%"}, "mean coordination number": {"bar": "missed, with an error in a change of 13% (15% among films), against a bar of 10% and 69% for predicting no change", "least_change_taken_as_resolved": "17%"}}}, "atoms_in_the_cell": {"Al": 36, "Hf": 4, "O": 62}, "density_g_per_cm3": 3.952, "youngs_modulus_gpa": 166.554, "mean_coordination": 4.7, "mean_bond_length_angstrom": 1.851, "formation_energy_ev_per_atom": -3.276, "static_dielectric_constant": 8.918, "refractive_index": 1.721, "tauc_gap_ev": 5.987, "bulk_modulus_gpa": 126.55, "shear_modulus_gpa": 65.027, "electronic_dielectric_constant": 2.913, "hse06_gap_between_levels_at_gamma_ev": 5.433, "failures": [], "structure_from_the_learned_potential": {"cubic_cell_side_angstrom": 10.401, "positions_angstrom": {"Al": [[3.003, 2.452, 0.697], [5.944, 6.587, 0.363], [3.516, 10.03, 7.034], [10.1, 9.46, 9.78], [7.024, 3.77, 3.936], [7.601, 7.025, 3.057], [8.378, 4.876, 1.511], [10.16, 7.413, 1.217], [0.629, 4.318, 0.913], [6.262, 0.778, 5.232], [1.486, 2.628, 5.193], [8.551, 9.702, 6.89], [5.297, 2.381, 7.947], [5.058, 5.976, 4.677], [6.029, 3.553, 0.51], [0.056, 0.492, 4.754], [8.579, 5.52, 6.151], [6.036, 8.503, 8.436], [10.304, 2.094, 2.352], [8.914, 4.083, 8.996], [2.156, 0.491, 9.424], [8.834, 9.486, 2.457], [8.155, 2.472, 6.412], [0.184, 7.531, 7.546], [7.249, 1.517, 2.376], [1.848, 9.667, 1.851], [3.017, 7.83, 8.419], [1.581, 3.539, 8.434], [5.332, 0.65, 0.009], [10.338, 1.358, 7.513], [2.704, 7.886, 4.844], [9.906, 7.937, 4.636], [3.801, 4.968, 9.218], [3.123, 0.337, 3.981], [6.879, 7.879, 5.73], [6.312, 5.534, 7.83]], "Hf": [[3.156, 6.731, 1.605], [5.216, 9.147, 2.701], [3.571, 3.86, 3.287], [1.736, 5.494, 6.111]], "O": [[9.467, 9.61, 4.109], [4.11, 1.203, 7.433], [5.176, 4.211, 8.089], [1.467, 7.931, 1.508], [4.337, 2.942, 1.678], [6.03, 0.515, 1.626], [6.489, 1.911, 6.673], [8.371, 7.02, 5.117], [9.497, 10.366, 8.398], [2.437, 9.542, 8.403], [6.907, 3.221, 2.049], [5.816, 2.223, 9.698], [7.366, 6.485, 1.303], [8.909, 0.911, 2.11], [2.89, 3.533, 9.737], [0.24, 4.142, 9.506], [9.392, 7.536, 2.869], [7.225, 8.879, 2.685], [1.966, 4.29, 4.481], [3.24, 6.684, 9.747], [8.118, 3.944, 5.453], [3.567, 0.976, 10.29], [7.088, 9.693, 5.647], [0.09, 2.169, 4.092], [9.907, 5.757, 0.922], [9.047, 2.675, 7.917], [3.0, 2.06, 4.329], [1.896, 7.346, 7.196], [0.045, 7.844, 9.235], [4.919, 7.794, 1.14], [3.54, 6.43, 5.457], [1.104, 7.184, 4.687], [7.709, 4.192, 10.299], [4.961, 0.111, 4.277], [4.494, 8.525, 7.536], [9.939, 8.685, 6.377], [2.936, 9.548, 5.438], [8.018, 5.146, 7.83], [4.272, 5.714, 2.972], [5.991, 7.444, 4.112], [5.338, 4.152, 4.468], [7.488, 8.318, 7.476], [9.302, 8.951, 0.837], [1.25, 1.753, 8.66], [1.396, 2.453, 1.411], [9.048, 0.945, 6.115], [1.105, 1.009, 6.105], [2.16, 4.968, 1.649], [6.177, 6.232, 6.226], [9.618, 3.577, 1.799], [10.196, 5.953, 6.745], [7.116, 1.882, 4.122], [1.099, 10.232, 0.274], [6.016, 6.82, 9.024], [7.805, 5.222, 3.261], [3.474, 10.301, 2.191], [3.413, 8.077, 3.238], [5.991, 9.79, 9.504], [2.65, 4.923, 7.818], [1.335, 10.384, 3.399], [5.055, 5.04, 0.235], [1.015, 3.512, 6.686]]}}, "structure_relaxed_by_dft": {"cubic_cell_side_angstrom": 10.4, "positions_angstrom": {"Al": [[3.005, 2.454, 0.701], [5.944, 6.588, 0.359], [3.514, 10.031, 7.023], [10.092, 9.459, 9.782], [7.019, 3.767, 3.931], [7.603, 7.022, 3.059], [8.374, 4.874, 1.512], [10.161, 7.415, 1.225], [0.625, 4.323, 0.918], [6.26, 0.776, 5.236], [1.493, 2.629, 5.193], [8.553, 9.697, 6.889], [5.295, 2.385, 7.943], [5.052, 5.971, 4.675], [6.017, 3.551, 0.517], [0.064, 0.49, 4.755], [8.579, 5.515, 6.145], [6.033, 8.5, 8.427], [10.302, 2.097, 2.356], [8.914, 4.088, 8.994], [2.155, 0.492, 9.418], [8.834, 9.49, 2.461], [8.154, 2.469, 6.408], [0.181, 7.523, 7.544], [7.242, 1.517, 2.376], [1.844, 9.675, 1.849], [3.019, 7.826, 8.411], [1.585, 3.545, 8.437], [5.326, 0.654, 0.006], [10.336, 1.365, 7.513], [2.697, 7.884, 4.837], [9.904, 7.936, 4.635], [3.802, 4.97, 9.22], [3.133, 0.333, 3.977], [6.875, 7.875, 5.728], [6.31, 5.533, 7.827]], "Hf": [[3.155, 6.733, 1.609], [5.219, 9.136, 2.699], [3.558, 3.862, 3.28], [1.737, 5.49, 6.111]], "O": [[9.47, 9.612, 4.111], [4.11, 1.203, 7.426], [5.177, 4.21, 8.086], [1.466, 7.937, 1.512], [4.35, 2.951, 1.669], [6.026, 0.513, 1.622], [6.493, 1.906, 6.679], [8.368, 7.017, 5.113], [9.496, 10.364, 8.394], [2.446, 9.54, 8.401], [6.907, 3.224, 2.052], [5.808, 2.227, 9.694], [7.362, 6.483, 1.305], [8.906, 0.916, 2.122], [2.89, 3.536, 9.741], [0.241, 4.147, 9.507], [9.39, 7.537, 2.872], [7.228, 8.878, 2.69], [1.961, 4.29, 4.479], [3.241, 6.686, 9.745], [8.116, 3.939, 5.448], [3.563, 0.978, 10.287], [7.092, 9.688, 5.645], [0.096, 2.169, 4.095], [9.906, 5.76, 0.933], [9.051, 2.68, 7.913], [3.004, 2.059, 4.326], [1.892, 7.348, 7.191], [0.033, 7.842, 9.233], [4.921, 7.79, 1.144], [3.533, 6.428, 5.453], [1.099, 7.179, 4.684], [7.708, 4.188, 10.297], [4.964, 0.105, 4.28], [4.495, 8.521, 7.517], [9.935, 8.677, 6.374], [2.937, 9.543, 5.43], [8.015, 5.146, 7.825], [4.276, 5.713, 2.97], [5.987, 7.442, 4.108], [5.334, 4.153, 4.463], [7.493, 8.312, 7.478], [9.309, 8.956, 0.848], [1.251, 1.759, 8.661], [1.406, 2.457, 1.427], [9.048, 0.943, 6.116], [1.108, 1.008, 6.112], [2.158, 4.964, 1.658], [6.169, 6.229, 6.222], [9.615, 3.573, 1.795], [10.192, 5.949, 6.742], [7.108, 1.879, 4.123], [1.098, 10.233, 0.27], [6.011, 6.82, 9.018], [7.812, 5.217, 3.261], [3.477, 10.291, 2.19], [3.415, 8.072, 3.239], [5.974, 9.784, 9.5], [2.658, 4.93, 7.818], [1.339, 10.385, 3.405], [5.054, 5.044, 0.234], [1.028, 3.51, 6.688]]}}, "run_times": ["melt and quench on the learned potential PET-MAD-S 1.6 (with VASP's single points, to correct its pressure), 6 runs (97 to 102 atoms): 5,951 to 10,733 s each on 4 vCPUs (AMD EPYC).", "r²SCAN+rVV10 relaxation in VASP, 6 runs (97 to 102 atoms): 256 to 595 s each on 16 vCPUs (AMD EPYC).", "r²SCAN response to a field in VASP, 4 runs (97 to 102 atoms): 746 to 1,479 s each on 16 vCPUs (AMD EPYC).", "r²SCAN+rVV10 force constants in VASP, 4 runs (97 to 102 atoms): 405 to 513 s each on 16 vCPUs (AMD EPYC, Intel Xeon).", "r²SCAN+rVV10 elastic constants in VASP, 6 runs (97 to 102 atoms): 623 to 1,101 s each on 16 vCPUs (AMD EPYC, Intel Xeon).", "HSE06 levels in VASP, 4 runs (97 to 102 atoms): 127 to 279 s each on 16 vCPUs (AMD EPYC, Intel Xeon).", "r²SCAN optical spectrum in VASP, 4 runs (97 to 102 atoms): 351 to 728 s each on 16 vCPUs (AMD EPYC, Intel Xeon)."]}